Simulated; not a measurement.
{"formula": "YMgRh2Si2", "space_group": "P-3m1", "property": "Bader charges", "method": {"name": "r²SCAN, with Bader's analysis of the density", "program": "our DFT code", "known_error": "In our tests on over 100 crystals, our DFT code's and VASP's mean charges of an element differed by 0.01 e in the median, and by about 0.3 e at most, in perchlorates, where our DFT code's match a calculation with all the electrons."}, "notes": ["A Bader charge is not an oxidation state: in a salt it's usually smaller, and in an alloy it also counts how the atoms share the space.", "Our own script averages the atoms' charges, and gives any maximum of the density on a bond between two like atoms of a non-metal or metalloid to those atoms.", "Electrons between the atoms, as in an electride, count as an atom's unless the density has a maximum there."], "structure": {"cell": {"a": 4.176, "c": 6.671}, "sites": [["Y", "1a", 0, 0, 0], ["Mg", "1b", 0, 0, 0.5], ["Rh", "2d", "1/3", "2/3", 0.3556], ["Si", "2d", "1/3", "2/3", 0.7246]], "relaxed_in": "r²SCAN", "starting_structure": "a calculated one from the Alexandria database"}, "values": {"mean_charges_e": {"Y": 1.74, "Mg": 1.61, "Rh": -1.41, "Si": -0.26}, "mean_basin_volumes_Å3": {"Y": 15.9, "Mg": 4.8, "Rh": 21.6, "Si": 18.3}}, "ground_state": {"method": "r²SCAN", "program": "our DFT code", "energy_above_hull_meV_per_atom": 80, "magnetic_order": "none"}, "run_times": {"this_property": ["Our DFT code, r²SCAN single point with Bader charges (6 atoms, 1,125 k-points): 26 s on 4 vCPUs (Intel Xeon)."]}}